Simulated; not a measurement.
{"formula": "AgGaSeS", "space_group": "Cc", "property": "orbital make-up of the electronic states", "method": {"name": "r²SCAN, with Löwdin's projections of the states", "program": "our DFT code", "known_error": "In our tests on 61 crystals, our DFT code and VASP agreed within 0.05 eV on a centre and 1 point on a share nine times in ten, but another choice of orbitals often changes a share by 10 to 60% of itself, and typically moves a centre by 0.1 eV, or by 0.3 for an early metal's d and 0.7 for a metal's p."}, "notes": ["Our DFT code projects the states on free atoms' orbitals, made orthogonal by Löwdin's method, and our own script averages over energy, so counts and shares are approximate.", "A shell's centre is the mean energy of the middle 80% of its filled states, over all its element's atoms, and its marks are the means around their 10% and 90% points. Its count includes its share of the bonds, so a formally empty shell has one too.", "The shares of the highest filled and the lowest empty state are means over any states that are degenerate with them. Those within 0.3 eV can differ, since a flatter band nearby can outweigh that state.", "These states are calculated without spin–orbit coupling, which would split Se 4p.", "The remaining notes are on the crystal's structure and ground state.", "r²SCAN puts Cu's and Ag's filled d levels too high, so such a compound's gap is typically 0.6 to 1.1 eV too narrow, and can close."], "caution": "Some of these results are doubtful; see the notes after them.", "values": {"filled_shells": {"Ag 4d": {"electrons_per_atom": 9.8, "centre_eV": -3.08, "lower_mark_eV": -4.3, "upper_mark_eV": -1.3}, "Ga 4s": {"electrons_per_atom": 1.0, "centre_eV": -7.81, "lower_mark_eV": -13.8, "upper_mark_eV": -4.2}, "Ga 4p": {"electrons_per_atom": 1.7, "centre_eV": null, "lower_mark_eV": null, "upper_mark_eV": -1.9}, "Se 4p": {"electrons_per_atom": 4.6, "centre_eV": -2.76, "lower_mark_eV": -5.5, "upper_mark_eV": -0.5}, "S 3p": {"electrons_per_atom": 4.7, "centre_eV": -3.31, "lower_mark_eV": -6.0, "upper_mark_eV": -0.8}}, "shares_within_0.3_eV_of_the_valence_band_top_percent": {"Se 4p": 42, "S 3p": 27, "Ag 4d": 26, "Ga 4p": 2, "the rest": 3}, "shares_within_0.3_eV_of_the_conduction_band_bottom_percent": {"Ga 4s": 26, "Se 4p": 9, "S 3p": 6, "Ag 4d": 1, "the rest": 57}, "shares_of_the_highest_filled_state_percent": {"Se 4p": 41, "S 3p": 32, "Ag 4d": 25, "the rest": 2}, "shares_of_the_lowest_empty_state_percent": {"Ga 4s": 27, "Se 4p": 5, "S 3p": 2, "Ag 4d": 1, "the rest": 65}}, "structure": {"cell": {"a": 8.315, "b": 8.338, "c": 6.71, "beta": 127.41}, "sites": [["Ag", "4a", 0, 0.1449, 0], ["Ga", "4a", 0.0147, 0.3787, 0.5024], ["Se", "4a", 0.1504, 0.1361, 0.746], ["S", "4a", 0.1206, 0.3995, 0.2571]], "relaxed_in": "r²SCAN", "starting_structure": "a calculated one from the Materials Project"}, "ground_state": {"method": "r²SCAN", "program": "our DFT code", "energy_above_hull_meV_per_atom": 3, "magnetic_order": "none"}, "notes_on_the_results": {"notes": ["Part of Ga 4p lies far down, among the s bands, which pull its lower mark down to −13.2 eV, and can pull its centre too, which comes out at −6.19 eV, so neither is given as a value.", "Energies are from the valence-band top, and states are counted down to −12 eV, or −17 for Ga 4s, Ga 4p, Se 4p and S 3p. A shell may have gaps between its marks, so its centre is a mean and needn't be a level. Weight in a distant band can pull a mark far out, and the centre too.", "The rest of the states lies in shells that aren't named, such as most elements' outer s, or in no orbital, as between the atoms. At the conduction-band bottom it is so large that the named shells are a poor description. Most metals' empty p shells aren't projected on, so their neighbours' counts and shares take in part of that weight."]}, "run_times": {"this_property": ["Our DFT code, r²SCAN single point with density of states (8 atoms, 5×5×5 k-mesh, 11×11×11 k-mesh for the density of states): 32 s on 16 vCPUs (AMD EPYC)."]}}